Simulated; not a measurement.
{"series": "Guests between the atoms in CdS (F-43m)", "what_changes": "the guest", "about": "These values are gathered from the members' own records, and the series may have further members that aren't given here. A pair of members is compared in the methods that have both. The methods disagree on it if two put it in opposite orders, each by more than any stated margin, and it's otherwise too close to tell if one is within that margin. Signs are counted likewise. A percentage is null where the mean size is within the margin. Agreement between methods doesn't show that they're right.", "quantities": [{"quantity": "the donor level, at which it stops being positive, in eV below the conduction-band bottom", "methods_and_checks": ["Each member is one guest atom in a supercell at one k-point, corrected for the cell's size, and usually by a larger cell in r²SCAN, which in narrow gaps has four. With VASP its structures were searched for in PBEsol and relaxed in r²SCAN, with rVV10 where that is named. The hybrids HSE06 and DD-RSH-CAM, in our DFT code, start mainly from those and from each other's, and r²SCAN's levels are set against HSE06's band edges, so the three aren't independent. Spin–orbit coupling is left out. Where an element has several sites, members may be on different ones. A value that isn't settled is left out, and the members' own records have further doubts. On 104 measured levels r²SCAN was 14% of the gap off on average, which passed our mark. It missed on 3d metals on a site and in Ge. On 105 measured levels HSE06 was 13% of the gap off on average, which passed our mark. It missed on 3d metals on a site, on interstitials and in Ge. On 98 measured levels DD-RSH-CAM was 16% of the gap off on average, which passed our mark. It missed on 3d metals on a site, on interstitials, in Ge, on single acceptors, on interstitial hydrogen and on 3d metals. The tests of the method as it's run here weren't blind: the calculation, and our rules for which values count, were refined after results on those cases had been seen, though nothing was fitted to them. In earlier blind tests against measurement, all three passed our mark on hydrogen and missed it on single donors, and r²SCAN passed it on 3d metals and missed it on single acceptors. A level in the gap is never negative, so the tally of signs says nothing here."], "members": [{"member": "H", "note": "It is (+1/−1) in r²SCAN and DD-RSH-CAM. A hydrogen-like model gives it in HSE06.", "r²SCAN": 0.06, "HSE06": 0.03, "DD-RSH-CAM": 0.16}, {"member": "Li", "note": "A hydrogen-like model gives it in each method.", "r²SCAN": 0.03, "HSE06": 0.03, "DD-RSH-CAM": 0.03}, {"member": "B", "note": "A hydrogen-like model gives it in HSE06.", "r²SCAN": 0.06, "HSE06": 0.03, "DD-RSH-CAM": 0.07}, {"member": "C", "r²SCAN": 0.61, "HSE06": 0.59, "DD-RSH-CAM": 0.82}, {"member": "N", "r²SCAN": 0.66, "HSE06": 0.69, "DD-RSH-CAM": 0.83}, {"member": "O", "r²SCAN": 1.4, "HSE06": 1.42, "DD-RSH-CAM": 1.6}, {"member": "F", "note": "It is (+1/−1) in each method. It was also given starting structures that our other runs suggested, which other members may have lacked.", "r²SCAN": 1.53, "HSE06": 1.46, "DD-RSH-CAM": 1.7}, {"member": "Na", "note": "A hydrogen-like model gives it in each method.", "r²SCAN": 0.03, "HSE06": 0.03, "DD-RSH-CAM": 0.03}, {"member": "Mg", "note": "A hydrogen-like model gives it in each method.", "r²SCAN": 0.03, "HSE06": 0.03, "DD-RSH-CAM": 0.03}, {"member": "Al", "note": "None is counted, though there may be one, in r²SCAN. It isn't settled in HSE06 and DD-RSH-CAM. At a charge of +1 it has taken one Cd's site in r²SCAN, so the atom without a site is the host's."}, {"member": "Si", "note": "It is (+2/0) in each method. At a charge of +4 and +2 it has taken one Cd's site in r²SCAN, so the atom without a site is the host's. At a charge of 0 it has taken one S's site in r²SCAN, so the atom without a site is the host's.", "r²SCAN": 0.29, "HSE06": 0.24, "DD-RSH-CAM": 0.36}, {"member": "P", "note": "At a charge of −1 it has taken one S's site in r²SCAN, so the atom without a site is the host's.", "r²SCAN": 0.79, "HSE06": 0.69, "DD-RSH-CAM": 0.86}, {"member": "Ar", "note": "None was found in each method."}, {"member": "K", "note": "A hydrogen-like model gives it in each method.", "r²SCAN": 0.03, "HSE06": 0.03, "DD-RSH-CAM": 0.03}, {"member": "Ti", "note": "None is counted, though there may be one, in r²SCAN. It isn't settled in HSE06 and DD-RSH-CAM."}, {"member": "Mn", "note": "None is counted, though there may be one, in r²SCAN. It isn't settled in HSE06 and DD-RSH-CAM."}, {"member": "Ni", "note": "It isn't settled in HSE06 and DD-RSH-CAM.", "r²SCAN": 0.26}, {"member": "Cu", "note": "A hydrogen-like model gives it in each method.", "r²SCAN": 0.03, "HSE06": 0.03, "DD-RSH-CAM": 0.03}, {"member": "Zn", "note": "A hydrogen-like model gives it in each method.", "r²SCAN": 0.03, "HSE06": 0.03, "DD-RSH-CAM": 0.03}, {"member": "As", "note": "At a charge of +3 it has taken one Cd's site in r²SCAN, so the atom without a site is the host's. At a charge of −1 it has taken one S's site in r²SCAN, so the atom without a site is the host's.", "r²SCAN": 0.62, "HSE06": 0.55, "DD-RSH-CAM": 0.74}, {"member": "Ru", "note": "It isn't settled in DD-RSH-CAM. It was also given starting structures that our other runs suggested, which other members may have lacked. At a charge of +4 it has taken one Cd's site in r²SCAN, so the atom without a site is the host's.", "r²SCAN": 0.23, "HSE06": 0.07}, {"member": "Pd", "r²SCAN": 1.15, "HSE06": 1.17, "DD-RSH-CAM": 1.26}, {"member": "Ag", "note": "A hydrogen-like model gives it in each method.", "r²SCAN": 0.03, "HSE06": 0.03, "DD-RSH-CAM": 0.03}, {"member": "Pt", "r²SCAN": 1.21, "HSE06": 1.26, "DD-RSH-CAM": 1.5}, {"member": "Au", "note": "A hydrogen-like model gives it in each method.", "r²SCAN": 0.03, "HSE06": 0.03, "DD-RSH-CAM": 0.03}], "agreement": {"margin": 0.05, "all methods": {"on_each_member's_sign": {"agree": 10, "disagree": 0, "too_close_to_tell": 10}, "on_each_pair's_order": {"agree": 129, "disagree": 0, "too_close_to_tell": 61}}, "HSE06 against r²SCAN": {"on_each_member's_sign": {"agree": 10, "disagree": 0, "too_close_to_tell": 10}, "on_each_pair's_order": {"agree": 130, "disagree": 0, "too_close_to_tell": 60}, "mean_difference": -0.0205, "mean_absolute_difference_as_percent_of_the_mean_size": 7.3, "mean_absolute_difference_in_changes_between_members_as_percent_of_their_mean_size": 9.3}, "DD-RSH-CAM against r²SCAN": {"on_each_member's_sign": {"agree": 11, "disagree": 0, "too_close_to_tell": 8}, "on_each_pair's_order": {"agree": 121, "disagree": 0, "too_close_to_tell": 50}, "mean_difference": 0.08, "mean_absolute_difference_as_percent_of_the_mean_size": 17.6, "mean_absolute_difference_in_changes_between_members_as_percent_of_their_mean_size": 17.6}}}, {"quantity": "the acceptor level, at which it turns negative, in eV above the valence-band top", "methods_and_checks": ["Each member is one guest atom in a supercell at one k-point, corrected for the cell's size, and usually by a larger cell in r²SCAN, which in narrow gaps has four. With VASP its structures were searched for in PBEsol and relaxed in r²SCAN, with rVV10 where that is named. The hybrids HSE06 and DD-RSH-CAM, in our DFT code, start mainly from those and from each other's, and r²SCAN's levels are set against HSE06's band edges, so the three aren't independent. Spin–orbit coupling is left out. Where an element has several sites, members may be on different ones. A value that isn't settled is left out, and the members' own records have further doubts. On 104 measured levels r²SCAN was 14% of the gap off on average, which passed our mark. It missed on 3d metals on a site and in Ge. On 105 measured levels HSE06 was 13% of the gap off on average, which passed our mark. It missed on 3d metals on a site, on interstitials and in Ge. On 98 measured levels DD-RSH-CAM was 16% of the gap off on average, which passed our mark. It missed on 3d metals on a site, on interstitials, in Ge, on single acceptors, on interstitial hydrogen and on 3d metals. The tests of the method as it's run here weren't blind: the calculation, and our rules for which values count, were refined after results on those cases had been seen, though nothing was fitted to them. In earlier blind tests against measurement, all three passed our mark on hydrogen and missed it on single donors, and r²SCAN passed it on 3d metals and missed it on single acceptors. A level in the gap is never negative, so the tally of signs says nothing here."], "members": [{"member": "H", "note": "It is (+1/−1) in r²SCAN and DD-RSH-CAM. None was found in HSE06.", "r²SCAN": 2.04, "DD-RSH-CAM": 2.52}, {"member": "Li", "note": "None was found in each method."}, {"member": "B", "note": "None was found in each method."}, {"member": "C", "note": "None was found in HSE06 and DD-RSH-CAM. None is counted, though there may be one, in r²SCAN."}, {"member": "N", "note": "None was found in each method."}, {"member": "O", "note": "It is (0/−2) in r²SCAN and DD-RSH-CAM. None was found in HSE06.", "r²SCAN": 2.0, "DD-RSH-CAM": 2.57}, {"member": "F", "note": "It is (+1/−1) in each method. It was also given starting structures that our other runs suggested, which other members may have lacked.", "r²SCAN": 0.58, "HSE06": 0.65, "DD-RSH-CAM": 0.98}, {"member": "Na", "note": "None was found in each method."}, {"member": "Mg", "note": "None is counted, though there may be one, in each method."}, {"member": "Al", "note": "None is counted, though there may be one, in r²SCAN. It isn't settled in HSE06 and DD-RSH-CAM. At a charge of +1 it has taken one Cd's site in r²SCAN, so the atom without a site is the host's."}, {"member": "Si", "note": "None is counted, though there may be one, in each method. At a charge of +4 and +2 it has taken one Cd's site in r²SCAN, so the atom without a site is the host's. At a charge of 0 it has taken one S's site in r²SCAN, so the atom without a site is the host's."}, {"member": "P", "note": "At a charge of −1 it has taken one S's site in r²SCAN, so the atom without a site is the host's.", "r²SCAN": 1.86, "HSE06": 1.92, "DD-RSH-CAM": 2.32}, {"member": "Ar", "note": "None was found in each method."}, {"member": "K", "note": "None was found in each method."}, {"member": "Ti", "note": "None is counted, though there may be one, in r²SCAN. It isn't settled in HSE06 and DD-RSH-CAM."}, {"member": "Cr", "note": "None is counted, though there may be one, in each method."}, {"member": "Mn", "note": "None is counted, though there may be one, in r²SCAN. It isn't settled in HSE06 and DD-RSH-CAM."}, {"member": "Fe", "note": "None is counted, though there may be one, in r²SCAN and HSE06. It isn't settled in DD-RSH-CAM."}, {"member": "Co", "note": "None is counted, though there may be one, in r²SCAN and HSE06. It isn't settled in DD-RSH-CAM."}, {"member": "Ni", "note": "None is counted, though there may be one, in each method."}, {"member": "Cu", "note": "None was found in each method."}, {"member": "Zn", "note": "None is counted, though there may be one, in each method."}, {"member": "As", "note": "At a charge of +3 it has taken one Cd's site in r²SCAN, so the atom without a site is the host's. At a charge of −1 it has taken one S's site in r²SCAN, so the atom without a site is the host's.", "r²SCAN": 1.9, "HSE06": 1.97, "DD-RSH-CAM": 2.36}, {"member": "Mo", "note": "None is counted, though there may be one, in each method. It was also given starting structures that our other runs suggested, which other members may have lacked. At a charge of +4 it has taken one Cd's site in r²SCAN, so the atom without a site is the host's."}, {"member": "Ru", "note": "None was found in r²SCAN and HSE06. None is counted, though there may be one, in DD-RSH-CAM. It was also given starting structures that our other runs suggested, which other members may have lacked. At a charge of +4 it has taken one Cd's site in r²SCAN, so the atom without a site is the host's."}, {"member": "Pd", "note": "None is counted, though there may be one, in each method."}, {"member": "Ag", "note": "None was found in each method."}, {"member": "Ta", "note": "None is counted, though there may be one, in each method. It was also given starting structures that our other runs suggested, which other members may have lacked. At a charge of +5, +4 and +3 it has taken one Cd's site in r²SCAN, so the atom without a site is the host's."}, {"member": "W", "note": "None is counted, though there may be one, in each method. It was also given starting structures that our other runs suggested, which other members may have lacked. At a charge of +4 it has taken one Cd's site in r²SCAN, so the atom without a site is the host's."}, {"member": "Pt", "note": "None is counted, though there may be one, in each method."}, {"member": "Au", "note": "None was found in each method."}], "agreement": {"margin": 0.05, "all methods": {"on_each_member's_sign": {"agree": 5, "disagree": 0}, "on_each_pair's_order": {"agree": 8, "disagree": 0, "too_close_to_tell": 2}}, "DD-RSH-CAM against r²SCAN": {"on_each_member's_sign": {"agree": 5, "disagree": 0}, "on_each_pair's_order": {"agree": 8, "disagree": 0, "too_close_to_tell": 2}, "mean_difference": 0.474, "mean_absolute_difference_as_percent_of_the_mean_size": 28.3, "mean_absolute_difference_in_changes_between_members_as_percent_of_their_mean_size": 11.8}, "HSE06 against r²SCAN": {"on_each_member's_sign": {"agree": 3, "disagree": 0}, "on_each_pair's_order": {"agree": 2, "disagree": 0, "too_close_to_tell": 1}, "mean_difference": 0.0667, "mean_absolute_difference_as_percent_of_the_mean_size": 4.6, "mean_absolute_difference_in_changes_between_members_as_percent_of_their_mean_size": 0.8}}}, {"quantity": "formation energy from the elements at 0 K, with the Fermi level in mid-gap, in eV", "methods_and_checks": ["The guest comes from its element at 0 K, and any atom that it replaces returns to its own, so no compound limits their chemical potentials. The Fermi level is in the middle of HSE06's gap, and each method has its own lowest charge there. The elements have r²SCAN's structures and magnetic orders in each method, but for weak moments and moves worth under 0.05 eV, and any change that r²SCAN found in a larger supercell is added in each. Unless it's noted otherwise, the r²SCAN and rev-vdW-DF2 values are VASP's, shifted by our DFT code's difference from it on single points in r²SCAN. The HSE06 value comes from the same code and supercells as its levels, with no dispersion forces. The rev-vdW-DF2 value comes from single points in VASP on r²SCAN's structures and spins, at each charge within 0.5 eV of the lowest in r²SCAN. HSE06's and rev-vdW-DF2's formation energies haven't been checked against measurements."], "members": [{"member": "H", "r²SCAN": 0.49, "HSE06": 0.43, "rev-vdW-DF2": 0.52}, {"member": "Li", "r²SCAN": -1.82, "HSE06": -1.76, "rev-vdW-DF2": -1.73}, {"member": "B", "r²SCAN": 1.94, "HSE06": 1.83, "rev-vdW-DF2": 1.97}, {"member": "C", "r²SCAN": 4.66, "HSE06": 4.85, "rev-vdW-DF2": 4.51}, {"member": "N", "r²SCAN": 3.23, "HSE06": 3.46, "rev-vdW-DF2": 3.23}, {"member": "O", "r²SCAN": 0.21, "HSE06": 0.35, "rev-vdW-DF2": 0.07}, {"member": "F", "note": "It was also given starting structures that our other runs suggested, which other members may have lacked.", "r²SCAN": -2.03, "HSE06": -1.64, "rev-vdW-DF2": -1.89}, {"member": "Na", "r²SCAN": -1.12, "HSE06": -0.95, "rev-vdW-DF2": -0.95}, {"member": "Mg", "r²SCAN": -1.5, "HSE06": -1.43, "rev-vdW-DF2": -1.34}, {"member": "Al", "note": "At a charge of +1 it has taken one Cd's site in r²SCAN, so the atom without a site is the host's.", "r²SCAN": -0.39, "rev-vdW-DF2": -0.23}, {"member": "Si", "note": "The charge in mid-gap is +2 in r²SCAN, +4 in HSE06, +2 in rev-vdW-DF2. At a charge of +4 and +2 it has taken one Cd's site in r²SCAN, so the atom without a site is the host's. At a charge of 0 it has taken one S's site in r²SCAN, so the atom without a site is the host's.", "r²SCAN": 2.12, "HSE06": 2.15, "rev-vdW-DF2": 1.92}, {"member": "P", "note": "At a charge of −1 it has taken one S's site in r²SCAN, so the atom without a site is the host's.", "r²SCAN": 2.58, "HSE06": 2.65, "rev-vdW-DF2": 2.4}, {"member": "Ar", "r²SCAN": 2.87, "HSE06": 3.11, "rev-vdW-DF2": 2.68}, {"member": "K", "r²SCAN": -0.2, "HSE06": 0.11, "rev-vdW-DF2": -0.22}, {"member": "Ti", "r²SCAN": -0.43, "rev-vdW-DF2": -0.07}, {"member": "Cr", "note": "HSE06's value rests on elemental Cr, and a hybrid is poorly suited to a magnetic metal.", "r²SCAN": 0.65, "HSE06": 0.22, "rev-vdW-DF2": 1.27}, {"member": "Mn", "r²SCAN": -0.65, "rev-vdW-DF2": 0.2}, {"member": "Fe", "note": "HSE06's value rests on elemental Fe, and a hybrid is poorly suited to a magnetic metal.", "r²SCAN": 0.89, "HSE06": 0.05, "rev-vdW-DF2": 1.49}, {"member": "Co", "note": "HSE06's value rests on elemental Co, and a hybrid is poorly suited to a magnetic metal.", "r²SCAN": 0.93, "HSE06": -0.04, "rev-vdW-DF2": 1.65}, {"member": "Ni", "r²SCAN": 1.05, "rev-vdW-DF2": 1.3}, {"member": "Cu", "r²SCAN": 0.54, "HSE06": 0.31, "rev-vdW-DF2": 0.59}, {"member": "Zn", "r²SCAN": 0.0, "HSE06": -0.06, "rev-vdW-DF2": 0.17}, {"member": "As", "note": "At a charge of +3 it has taken one Cd's site in r²SCAN, so the atom without a site is the host's. At a charge of −1 it has taken one S's site in r²SCAN, so the atom without a site is the host's.", "r²SCAN": 2.57, "HSE06": 2.65, "rev-vdW-DF2": 2.34}, {"member": "Mo", "note": "HSE06's value rests on elemental Mo, and a hybrid is poorly suited to a metal with partly filled d bands. It was also given starting structures that our other runs suggested, which other members may have lacked. At a charge of +4 it has taken one Cd's site in r²SCAN, so the atom without a site is the host's.", "r²SCAN": 2.79, "HSE06": 2.71, "rev-vdW-DF2": 3.23}, {"member": "Ru", "note": "HSE06's value rests on elemental Ru, and a hybrid is poorly suited to a metal with partly filled d bands. It was also given starting structures that our other runs suggested, which other members may have lacked. At a charge of +4 it has taken one Cd's site in r²SCAN, so the atom without a site is the host's.", "r²SCAN": 2.96, "HSE06": 2.46, "rev-vdW-DF2": 3.54}, {"member": "Pd", "note": "HSE06's value rests on elemental Pd, and a hybrid is poorly suited to a metal with partly filled d bands.", "r²SCAN": 1.33, "HSE06": 1.04, "rev-vdW-DF2": 1.36}, {"member": "Ag", "r²SCAN": 0.7, "HSE06": 0.67, "rev-vdW-DF2": 0.79}, {"member": "Ta", "note": "The charge in mid-gap is +3 in r²SCAN, +3 in HSE06, +4 in rev-vdW-DF2. HSE06's value rests on elemental Ta, and a hybrid is poorly suited to a metal with partly filled d bands. It was also given starting structures that our other runs suggested, which other members may have lacked. At a charge of +5, +4 and +3 it has taken one Cd's site in r²SCAN, so the atom without a site is the host's.", "r²SCAN": 2.07, "HSE06": 2.06, "rev-vdW-DF2": 2.48}, {"member": "W", "note": "The charge in mid-gap is +2 in r²SCAN, +4 in HSE06, +2 in rev-vdW-DF2. HSE06's value rests on elemental W, and a hybrid is poorly suited to a metal with partly filled d bands. It was also given starting structures that our other runs suggested, which other members may have lacked. At a charge of +4 it has taken one Cd's site in r²SCAN, so the atom without a site is the host's.", "r²SCAN": 4.02, "HSE06": 4.15, "rev-vdW-DF2": 4.1}, {"member": "Pt", "note": "HSE06's value rests on elemental Pt, and a hybrid is poorly suited to a metal with partly filled d bands.", "r²SCAN": 1.7, "HSE06": 1.53, "rev-vdW-DF2": 1.8}, {"member": "Au", "r²SCAN": 1.03, "HSE06": 1.09, "rev-vdW-DF2": 1.14}], "agreement": {"margin": 0.1, "all methods": {"on_each_member's_sign": {"agree": 24, "disagree": 2, "too_close_to_tell": 5}, "on_each_pair's_order": {"agree": 407, "disagree": 35, "too_close_to_tell": 23}}, "rev-vdW-DF2 against r²SCAN": {"on_each_member's_sign": {"agree": 27, "disagree": 1, "too_close_to_tell": 3}, "on_each_pair's_order": {"agree": 433, "disagree": 13, "too_close_to_tell": 19}, "mean_difference": 0.165, "mean_absolute_difference_as_percent_of_the_mean_size": 14.9, "mean_absolute_difference_in_changes_between_members_as_percent_of_their_mean_size": 16.2}, "HSE06 against r²SCAN": {"on_each_member's_sign": {"agree": 23, "disagree": 1, "too_close_to_tell": 3}, "on_each_pair's_order": {"agree": 317, "disagree": 18, "too_close_to_tell": 16}, "mean_difference": -0.0596, "mean_absolute_difference_as_percent_of_the_mean_size": 12.7, "mean_absolute_difference_in_changes_between_members_as_percent_of_their_mean_size": 17.0}}}, {"quantity": "its charge with the Fermi level in mid-gap", "methods_and_checks": ["Each member is one guest atom in a supercell at one k-point, corrected for the cell's size, and usually by a larger cell in r²SCAN, which in narrow gaps has four. With VASP its structures were searched for in PBEsol and relaxed in r²SCAN, with rVV10 where that is named. The hybrids HSE06 and DD-RSH-CAM, in our DFT code, start mainly from those and from each other's, and r²SCAN's levels are set against HSE06's band edges, so the three aren't independent. Spin–orbit coupling is left out. Where an element has several sites, members may be on different ones. A value that isn't settled is left out, and the members' own records have further doubts. On 104 measured levels r²SCAN was 14% of the gap off on average, which passed our mark. It missed on 3d metals on a site and in Ge. On 105 measured levels HSE06 was 13% of the gap off on average, which passed our mark. It missed on 3d metals on a site, on interstitials and in Ge. On 98 measured levels DD-RSH-CAM was 16% of the gap off on average, which passed our mark. It missed on 3d metals on a site, on interstitials, in Ge, on single acceptors, on interstitial hydrogen and on 3d metals. The tests of the method as it's run here weren't blind: the calculation, and our rules for which values count, were refined after results on those cases had been seen, though nothing was fitted to them. In earlier blind tests against measurement, all three passed our mark on hydrogen and missed it on single donors, and r²SCAN passed it on 3d metals and missed it on single acceptors. In the tallies, a charge of 0 or two equal charges count as too close to tell."], "members": [{"member": "H", "r²SCAN": 1.0, "HSE06": 1.0, "DD-RSH-CAM": 1.0}, {"member": "Li", "r²SCAN": 1.0, "HSE06": 1.0, "DD-RSH-CAM": 1.0}, {"member": "B", "r²SCAN": 3.0, "HSE06": 3.0, "DD-RSH-CAM": 3.0}, {"member": "C", "r²SCAN": 1.0, "HSE06": 1.0, "DD-RSH-CAM": 1.0}, {"member": "N", "r²SCAN": 1.0, "HSE06": 1.0, "DD-RSH-CAM": 1.0}, {"member": "O", "r²SCAN": 0.0, "HSE06": 0.0, "DD-RSH-CAM": 0.0}, {"member": "F", "note": "It was also given starting structures that our other runs suggested, which other members may have lacked.", "r²SCAN": -1.0, "HSE06": -1.0, "DD-RSH-CAM": -1.0}, {"member": "Na", "r²SCAN": 1.0, "HSE06": 1.0, "DD-RSH-CAM": 1.0}, {"member": "Mg", "r²SCAN": 2.0, "HSE06": 2.0, "DD-RSH-CAM": 2.0}, {"member": "Al", "note": "At a charge of +1 it has taken one Cd's site in r²SCAN, so the atom without a site is the host's.", "r²SCAN": 3.0, "DD-RSH-CAM": 3.0}, {"member": "Si", "note": "At a charge of +4 and +2 it has taken one Cd's site in r²SCAN, so the atom without a site is the host's. At a charge of 0 it has taken one S's site in r²SCAN, so the atom without a site is the host's.", "r²SCAN": 2.0, "HSE06": 4.0, "DD-RSH-CAM": 4.0}, {"member": "P", "note": "At a charge of −1 it has taken one S's site in r²SCAN, so the atom without a site is the host's.", "r²SCAN": 1.0, "HSE06": 1.0, "DD-RSH-CAM": 1.0}, {"member": "Ar", "r²SCAN": 0.0, "HSE06": 0.0, "DD-RSH-CAM": 0.0}, {"member": "K", "r²SCAN": 1.0, "HSE06": 1.0, "DD-RSH-CAM": 1.0}, {"member": "Ti", "r²SCAN": 3.0}, {"member": "Cr", "r²SCAN": 2.0, "HSE06": 2.0, "DD-RSH-CAM": 2.0}, {"member": "Mn", "r²SCAN": 2.0}, {"member": "Fe", "r²SCAN": 2.0, "HSE06": 2.0}, {"member": "Co", "r²SCAN": 2.0, "HSE06": 2.0}, {"member": "Ni", "r²SCAN": 1.0, "DD-RSH-CAM": 2.0}, {"member": "Cu", "r²SCAN": 1.0, "HSE06": 1.0, "DD-RSH-CAM": 1.0}, {"member": "Zn", "r²SCAN": 2.0, "HSE06": 2.0, "DD-RSH-CAM": 2.0}, {"member": "As", "note": "At a charge of +3 it has taken one Cd's site in r²SCAN, so the atom without a site is the host's. At a charge of −1 it has taken one S's site in r²SCAN, so the atom without a site is the host's.", "r²SCAN": 1.0, "HSE06": 1.0, "DD-RSH-CAM": 1.0}, {"member": "Mo", "note": "It was also given starting structures that our other runs suggested, which other members may have lacked. At a charge of +4 it has taken one Cd's site in r²SCAN, so the atom without a site is the host's.", "r²SCAN": 3.0, "HSE06": 3.0, "DD-RSH-CAM": 3.0}, {"member": "Ru", "note": "It was also given starting structures that our other runs suggested, which other members may have lacked. At a charge of +4 it has taken one Cd's site in r²SCAN, so the atom without a site is the host's.", "r²SCAN": 1.0, "HSE06": 1.0}, {"member": "Pd", "r²SCAN": 0.0, "HSE06": 0.0, "DD-RSH-CAM": 1.0}, {"member": "Ag", "r²SCAN": 1.0, "HSE06": 1.0, "DD-RSH-CAM": 1.0}, {"member": "Ta", "note": "It was also given starting structures that our other runs suggested, which other members may have lacked. At a charge of +5, +4 and +3 it has taken one Cd's site in r²SCAN, so the atom without a site is the host's.", "r²SCAN": 3.0, "HSE06": 3.0, "DD-RSH-CAM": 3.0}, {"member": "W", "note": "It was also given starting structures that our other runs suggested, which other members may have lacked. At a charge of +4 it has taken one Cd's site in r²SCAN, so the atom without a site is the host's.", "r²SCAN": 2.0, "HSE06": 4.0, "DD-RSH-CAM": 4.0}, {"member": "Pt", "r²SCAN": 0.0, "HSE06": 0.0, "DD-RSH-CAM": 0.0}, {"member": "Au", "r²SCAN": 1.0, "HSE06": 1.0, "DD-RSH-CAM": 1.0}], "agreement": {"all methods": {"on_each_member's_sign": {"agree": 25, "disagree": 0, "too_close_to_tell": 4}, "on_each_pair's_order": {"agree": 268, "disagree": 8, "too_close_to_tell": 124}}, "HSE06 against r²SCAN": {"on_each_member's_sign": {"agree": 23, "disagree": 0, "too_close_to_tell": 4}, "on_each_pair's_order": {"agree": 249, "disagree": 6, "too_close_to_tell": 96}, "mean_difference": 0.148, "mean_absolute_difference_as_percent_of_the_mean_size": 11.1, "mean_absolute_difference_in_changes_between_members_as_percent_of_their_mean_size": 26.5}, "DD-RSH-CAM against r²SCAN": {"on_each_member's_sign": {"agree": 22, "disagree": 0, "too_close_to_tell": 4}, "on_each_pair's_order": {"agree": 215, "disagree": 8, "too_close_to_tell": 102}, "mean_difference": 0.231, "mean_absolute_difference_as_percent_of_the_mean_size": 17.1, "mean_absolute_difference_in_changes_between_members_as_percent_of_their_mean_size": 36.7}}}, {"quantity": "the distance from the guest to its nearest atom at that charge, in Å", "methods_and_checks": ["It is VASP's, in the first supercell, after a search in PBEsol, and wasn't checked against measurement. Each functional relaxes from the last one's structure, and stops once it's predicted to gain under 8 meV more (16 in r²SCAN, after its first step), so distances may be a few hundredths of an Å off its own minimum, or still the last one's."], "members": [{"member": "H", "r²SCAN": 1.35}, {"member": "Li", "r²SCAN": 2.48}, {"member": "B", "r²SCAN": 1.84}, {"member": "C", "r²SCAN": 1.6}, {"member": "N", "r²SCAN": 1.57}, {"member": "O", "r²SCAN": 1.62}, {"member": "F", "note": "It was also given starting structures that our other runs suggested, which other members may have lacked.", "r²SCAN": 2.38}, {"member": "Na", "r²SCAN": 2.57}, {"member": "Mg", "r²SCAN": 2.44}, {"member": "Al", "note": "At a charge of +1 it has taken one Cd's site in r²SCAN, so the atom without a site is the host's.", "r²SCAN": 2.27}, {"member": "Si", "note": "At a charge of +4 and +2 it has taken one Cd's site in r²SCAN, so the atom without a site is the host's. At a charge of 0 it has taken one S's site in r²SCAN, so the atom without a site is the host's.", "r²SCAN": 2.19}, {"member": "P", "note": "At a charge of −1 it has taken one S's site in r²SCAN, so the atom without a site is the host's.", "r²SCAN": 2.18}, {"member": "Ar", "r²SCAN": 2.74}, {"member": "K", "r²SCAN": 2.87}, {"member": "Ti", "r²SCAN": 2.38}, {"member": "Cr", "r²SCAN": 2.39}, {"member": "Mn", "r²SCAN": 2.44}, {"member": "Fe", "r²SCAN": 2.39}, {"member": "Co", "r²SCAN": 2.36}, {"member": "Ni", "r²SCAN": 2.25}, {"member": "Cu", "r²SCAN": 2.32}, {"member": "Zn", "r²SCAN": 2.4}, {"member": "As", "note": "At a charge of +3 it has taken one Cd's site in r²SCAN, so the atom without a site is the host's. At a charge of −1 it has taken one S's site in r²SCAN, so the atom without a site is the host's.", "r²SCAN": 2.32}, {"member": "Mo", "note": "It was also given starting structures that our other runs suggested, which other members may have lacked. At a charge of +4 it has taken one Cd's site in r²SCAN, so the atom without a site is the host's.", "r²SCAN": 2.63}, {"member": "Ru", "note": "It was also given starting structures that our other runs suggested, which other members may have lacked. At a charge of +4 it has taken one Cd's site in r²SCAN, so the atom without a site is the host's.", "r²SCAN": 2.51}, {"member": "Pd", "r²SCAN": 2.49}, {"member": "Ag", "r²SCAN": 2.57}, {"member": "Ta", "note": "It was also given starting structures that our other runs suggested, which other members may have lacked. At a charge of +5, +4 and +3 it has taken one Cd's site in r²SCAN, so the atom without a site is the host's.", "r²SCAN": 2.38}, {"member": "W", "note": "It was also given starting structures that our other runs suggested, which other members may have lacked. At a charge of +4 it has taken one Cd's site in r²SCAN, so the atom without a site is the host's.", "r²SCAN": 2.32}, {"member": "Pt", "r²SCAN": 2.28}, {"member": "Au", "r²SCAN": 2.29}]}]}